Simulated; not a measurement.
{"formula": "V2Ru5Ir", "space_group": "Cm", "property": "orbital make-up of the electronic states", "method": {"name": "r²SCAN, with Löwdin's projections of the states", "program": "our DFT code", "known_error": "In our tests on 61 crystals, our DFT code and VASP agreed within 0.05 eV on a centre and 1 point on a share nine times in ten, but another choice of orbitals often changes a share by 10 to 60% of itself, and typically moves a centre by 0.1 eV, or by 0.3 for an early metal's d and 0.7 for a metal's p."}, "notes": ["Our DFT code projects the states on free atoms' orbitals, made orthogonal by Löwdin's method, and our own script averages over energy, so counts and shares are approximate.", "A shell's centre is the mean energy of the middle 80% of its filled states, over all its element's atoms, and its marks are the means around their 10% and 90% points. Its count includes its share of the bonds, so a formally empty shell has one too.", "Energies are from the Fermi level, and states are counted down to −12 eV, or −17 for V 3d. A shell may have gaps between its marks, so its centre is a mean and needn't be a level. Weight in a distant band can pull a mark far out, and the centre too.", "Densities of states are of both spins, and are converged to about 5%, except beside narrow peaks and in dips. Those at the Fermi level are averaged over about 0.1 eV, so beside a steep edge they take in its tail.", "The rest of the states lies in shells that aren't named, such as most elements' outer s, or in no orbital, as between the atoms. Most metals' empty p shells aren't projected on, so their neighbours' counts and shares take in part of that weight.", "These states are calculated without spin–orbit coupling, which would split Ir 5d."], "structure": {"cell": {"a": 8.565, "b": 5.431, "c": 6.294, "beta": 132.53}, "sites": [["V", "2a", 0, 0, 0], ["V", "2a", 0.4451, 0, 0.3632], ["Ru", "2a", 0.5156, 0, 0.0182], ["Ru", "4b", 0.1851, 0.2484, 0.8605], ["Ru", "4b", 0.2613, 0.2485, 0.5065], ["Ir", "2a", 0.9316, 0, 0.3491]], "relaxed_in": "r²SCAN", "starting_structure": "a calculated one from the Alexandria database"}, "values": {"filled_shells": {"V 3d": {"electrons_per_atom": 3.8, "centre_eV": -2.12, "lower_mark_eV": -4.9, "upper_mark_eV": -0.4}, "Ru 4d": {"electrons_per_atom": 7.2, "centre_eV": -2.98, "lower_mark_eV": -5.4, "upper_mark_eV": -0.8}, "Ir 5d": {"electrons_per_atom": 7.8, "centre_eV": -3.87, "lower_mark_eV": -5.8, "upper_mark_eV": -1.2}}, "states_at_the_fermi_level_per_eV_per_atom": 0.83, "mean_states_per_eV_per_atom_in_ranges_from_the_fermi_level": {"−1.5 to 0 eV": 1.13, "−0.3 to 0 eV": 0.85, "0 to 0.3 eV": 0.75, "0 to 1.5 eV": 0.9}, "shares_at_the_fermi_level_percent": {"Ru 4d": 58, "V 3d": 27, "Ir 5d": 5, "the rest": 10}, "states_at_the_fermi_level_per_eV_per_atom_of_its_element": {"V 3d": 0.89, "Ru 4d": 0.76, "Ir 5d": 0.32}}, "ground_state": {"method": "r²SCAN", "program": "our DFT code", "energy_above_hull_meV_per_atom": 17, "magnetic_order": "none"}, "notes_on_the_results": {"notes": ["Within 1.5 eV of the Fermi level the density of states, per eV and atom and averaged over about 0.1 eV, is highest (1.42) at the lower end of that range. Within 1.5 eV of the Fermi level it is lowest (0.69) at +0.50 eV."]}, "run_times": {"this_property": ["Our DFT code, r²SCAN single point with density of states (8 atoms, 9×9×9 k-mesh, 16×16×16 k-mesh for the density of states): 2.2 min on 16 vCPUs (Intel Xeon)."]}}